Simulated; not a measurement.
{"formula": "SrSn(PO4)2", "space_group": "C2/c", "property": "point defect", "of": {"defect": "V on Sn's site"}, "method": {"name": "r²SCAN supercell at one k-point, searched from several starting structures in PBEsol, corrected for its size, and set against HSE06's band edges", "program": "VASP 6.6.1, with our DFT code for the band edges and the permittivity, and pydefect 0.10.1 for the correction", "known_error": "Twenty-nine levels of Ti to Cu, nearly all in tetrahedral semiconductors, were 0.2 eV from measured ones on average, but both in gaps of over 3.5 eV were 0.8 too high; formation energies were 0.5 eV off for Schottky and Frenkel pairs, nearly all in halides, and a like calculation of neutral oxygen vacancies was 0.8 eV off."}, "notes": ["Charges from +1 to −3 were calculated, in a supercell of 96 atoms whose images lie 9.7 Å apart. There, at one mean-value k-point, away from Γ, VASP relaxed 25 defect structures with PBEsol, and then, with r²SCAN, the best at each charge that the defect held. A relaxation stops, often at its first step in the second functional, once it is predicted to gain under 4 meV more in the first or 8 meV in the second, and that gain is counted. One that runs out of steps may have up to 50 meV left. The size correction (after Kumagai and Oba) uses a static permittivity of 6.5 to 9.5 by axis.", "Only the nearest neighbours are listed, so longer bonds may be left out.", "The remaining notes are on the crystal's structure and ground state.", "The gap in r²SCAN is typically 20 to 30% too narrow, by our tests."], "caution": "Some of these results are doubtful; see the notes after them.", "values": {"stable_charges": null, "transition_levels": null, "formation_energy_with_fermi_level_at_valence_band_top_eV": null, "formation_energy_with_fermi_level_in_mid_gap_eV": null}, "structure": {"cell": {"a": 16.746, "b": 5.24, "c": 8.133, "beta": 115.98}, "sites": [["Sr", "4e", 0, 0.6796, 0.25], ["Sn", "4c", 0.25, 0.25, 0], ["P", "8f", 0.1416, 0.2383, 0.258], ["O", "8f", 0.0513, 0.2801, 0.1012], ["O", "8f", 0.1416, 0.0197, 0.8544], ["O", "8f", 0.1584, 0.459, 0.3983], ["O", "8f", 0.2209, 0.2297, 0.2127]], "relaxed_in": "r²SCAN", "starting_structure": "a measured one from the Crystallography Open Database"}, "ground_state": {"method": "r²SCAN", "program": "our DFT code", "energy_above_hull_meV_per_atom": 0, "magnetic_order": "none"}, "notes_on_the_results": {"notes": ["The band edges are HSE06's, by our DFT code, 5.8 eV apart. Aligned by the mean electrostatic potential, HSE06's valence-band top lies 0.84 eV below r²SCAN's, and its conduction-band bottom 0.30 eV above r²SCAN's, whose gap is 4.69 eV with the supercell's settings. These values leave out spin–orbit coupling, which hardly changes the ground state's gap. Unless it is said below, a deep level stays put while those edges move, so its depth changes by that edge's shift.", "The defect's levels aren't settled, since at a charge of +1, −2 and −3 a run didn't finish or didn't settle.", "The study goes on without counting those runs of the defect, so none of the numbers below is settled. As the Fermi level rises through the gap, the defect's charge goes from +1 to 0, then −1, then −2, then −3. (+1/0) lies 1.79 eV above the valence-band top and 4.03 eV below the conduction-band bottom. (0/−1) lies 3.31 eV above the valence-band top and 2.52 eV below the conduction-band bottom. (−1/−2) lies 5.30 eV above the valence-band top and 0.53 eV below the conduction-band bottom. (−2/−3) lies 5.63 eV above the valence-band top and 0.20 eV below the conduction-band bottom.", "At a charge of +1, it has 6 O at 1.84 to 1.92 Å, where Sn had 6 O at 2.00 to 2.07 Å. At a charge of 0, with one unpaired electron and 90% of the atoms' spin on one V, it has 6 O at 1.86 to 1.98 Å, where Sn had 6 O at 2.00 to 2.07 Å. At a charge of −1, with two unpaired electrons and 97% of the atoms' spin on one V, it has 6 O at 1.94 to 2.07 Å, where Sn had 6 O at 2.00 to 2.07 Å. At a charge of −2, with one unpaired electron and 66% of the atoms' spin on one V, it has 6 O at 1.95 to 2.07 Å, where Sn had 6 O at 2.00 to 2.07 Å. At a charge of −3, with four unpaired electrons and 73% of the atoms' spin on one V, it has 6 O at 2.05 to 2.16 Å, where Sn had 6 O at 2.00 to 2.07 Å.", "Formation energy, not settled: 0.18 eV with the Fermi level in mid-gap (−1.61 eV at the valence-band top and −3.06 eV at the conduction-band bottom), under the conditions of growth that favour the defect most, with chemical potentials, counted from the elements at 0 K, of −6.17 eV for V and −4.02 eV for Sn, in equilibrium with solid SrV(PO₄)₂ from OQMD. Where the energy is below zero, the defect would form until it had moved the Fermi level.", "At a charge of −1 the defect can capture a hole from the valence-band top, which frees 3.31 eV. Its luminescence isn't settled, since its levels aren't, so these numbers are only for information. The atoms then move, by 1.9 amu^½ Å in mass-weighted distance, and give 1.07 eV to phonons, so the emission peaks at 2.24 eV. Of that relaxation, 0.40 eV is the correction for the cell's size, mostly for the ions' polarisation beyond it. The motion and its forces are only those within the cell. By the forces that set off that motion, the phonons' mean energy is 96 meV, and so the Huang–Rhys factor is 11. That makes the band 0.75 eV wide at half its height in the cold, and 0.77 eV at 300 K. The two states' parabolas cross 1.2 eV up, which is the classical barrier to capture without light. Any error in HSE06's gap passes into these energies.", "At a charge of +1, −2 and −3 at least one starting structure didn't settle, or rearranged the whole cell, and is left out. Where V has a partly filled d or f shell, its levels are less sure, since r²SCAN misplaces such a shell. That near the conduction-band bottom, and at so high a charge, (−2/−3) may not lie in the gap at all, given the error of the correction for the cell's size."]}, "run_times": {"this_property": ["Our DFT code, r²SCAN single point (24 atoms, 36 k-points): 17 s on 4 vCPUs (AMD EPYC).", "Our DFT code, HSE06 single point (24 atoms, 16 k-points): 40 s on 16 vCPUs (AMD EPYC).", "Our DFT code, r²SCAN single point with band energies (24 atoms, 72 k-points, bands at 4 k-points): 8 s on 16 vCPUs (AMD EPYC).", "Our DFT code, r²SCAN DFPT Γ-point phonons, permittivity and Born charges with their ground state (24 atoms, 36 k-points, further k-points of its own for the field's response): 44 s on 16 vCPUs (AMD EPYC).", "pydefect, finite-size charge corrections, 20 runs: 2 to 9 s each on 4 vCPUs, summing to 56 s.", "Its runs, timed or not, include those on the perfect crystal, and any on an element, but not those behind its hull of competing phases."]}}